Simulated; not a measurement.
{"formula": "Cu2ScInO4", "space_group": "P-3m1", "property": "point defect", "of": {"defect": "Sc on In's site"}, "method": {"name": "DD-RSH-CAM supercell at one k-point, with the atoms held where r²SCAN left them after a search in PBEsol, and corrected for its size", "program": "VASP 6.6.1, with our DFT code for the band gap and the permittivities, and pydefect 0.10.1 for the correction"}, "notes": ["Charges from +2 to −2 were calculated, in a supercell of 72 atoms whose images lie 9.8 Å apart. There, at one mean-value k-point, away from Γ, VASP relaxed 15 defect structures with PBEsol, and then, with r²SCAN, the best at each charge that the defect held. A relaxation stops, often at its first step in the second functional, once it is predicted to gain under 4 meV more in the first or 8 meV in the second, and that gain is counted. One that runs out of steps may have up to 50 meV left. The size correction (after Kumagai and Oba) uses a static permittivity of 7.3 to 12.2 by axis.", "Where Sc has a partly filled d or f shell, its levels are less sure, since its structures and spins come from semilocal functionals, and a hybrid too can misplace such a shell.", "An electron that might trap itself beside it wasn't sought. Only the nearest neighbours are listed, so longer bonds may be left out.", "The remaining notes are on the crystal's structure and ground state.", "r²SCAN binds monovalent Cu in oxides too weakly against divalent Cu and the metal, by about 0.1 eV for each Cu atom in our test against measurement. So it makes Cu₂O unstable against CuO and Cu, though the real one is stable.", "r²SCAN puts Cu's and Ag's filled d levels too high, so such a compound's gap is typically 0.8 to 1.5 eV too narrow, and can close."], "structure": {"cell": {"a": 3.26, "c": 11.46}, "sites": [["Cu", "2d", "1/3", "2/3", 0.2455], ["Sc", "1a", 0, 0, 0], ["In", "1b", 0, 0, 0.5], ["O", "2d", "1/3", "2/3", 0.0871], ["O", "2d", "1/3", "2/3", 0.4056]], "relaxed_in": "r²SCAN", "starting_structure": "a calculated one from the Open Quantum Materials Database"}, "values": {"host_band_gap_eV": 2.89, "stable_charges": [0], "transition_levels": []}, "ground_state": {"method": "r²SCAN", "program": "our DFT code", "energy_above_hull_meV_per_atom": 19, "magnetic_order": "none"}, "notes_on_the_results": {"notes": ["VASP then ran DD-RSH-CAM on one of the defect's structures and on the perfect cell, with the atoms held. Those are the states that were stable in r²SCAN or might become so, with any other spin that lay lowest in PBEsol but that neither of the two could hold, and the hybrid hasn't tested any other charge. The valence-band top is the perfect cell's highest level, moved by r²SCAN's step from its k-point to the true top, and the gap of 2.9 eV is DD-RSH-CAM's by our DFT code. DD-RSH-CAM's share of exact exchange falls from 100% at short range to 19% at long range, which is the inverse of the crystal's electronic permittivity, and is half way between at 0.4 Å. In our tests DD-RSH-CAM gives Cu₂O its measured gap, but makes those of CuCl, CuBr and CuI 0.5 to 0.8 eV too wide.", "The defect is neutral at every Fermi level, with no level found in the gap. No positive state was found to be stable in the gap. No negative state was found to be stable in the gap.", "Counting from the valence-band top, the study from r²SCAN's energies, in HSE06's gap of 2.1 eV, has no level in the gap.", "At a charge of 0, it has 6 O at 2.13 Å, where In had 6 O at 2.17 Å."], "on_the_method": {"known_error": "This sort of defect wasn't checked systematically, but donors' levels deeper than 0.1 eV were 0.4 eV from measured ones on average, and anion vacancies' 0.2 eV."}}, "run_times": {"this_property": ["Our DFT code, r²SCAN DFPT permittivity and Born charges with their ground state (8 atoms, 192 k-points, further k-points of its own for the field's response): 17 s on 16 vCPUs (AMD EPYC).", "Our DFT code, RPA@r²SCAN dielectric matrix at one q-point with its ground state (8 atoms, 9 k-points, 947 empty bands, 150 eV screening cutoff): 8 s on 16 vCPUs (Intel Xeon).", "Our DFT code, DD-RSH-CAM single point (8 atoms, 192 k-points): 39 s on 16 vCPUs (Intel Xeon).", "Our DFT code, DD-RSH-CAM's screened stand-in single point with band energies (8 atoms, 192 k-points, bands at 4 k-points): 72 s on 16 vCPUs (Intel Xeon).", "Our DFT code, r²SCAN single point (8 atoms, 98 k-points): 5 s on 4 vCPUs (Intel Xeon).", "Our DFT code, HSE06 single point with band energies (8 atoms, 192 k-points, bands at 4 k-points): 53 s on 16 vCPUs (Intel Xeon).", "Our DFT code, r²SCAN single point with band energies (8 atoms, 225 k-points, bands at 4 k-points): 4 s on 4 vCPUs (Intel Xeon).", "Our DFT code, r²SCAN DFPT Γ-point phonons, permittivity and Born charges with their ground state (8 atoms, 192 k-points, further k-points of its own for the field's response): 23 s on 16 vCPUs (AMD EPYC).", "pydefect, finite-size charge corrections, 13 runs: 2 to 4 s each on 4 vCPUs (Intel Xeon), summing to 28 s.", "Its runs, timed or not, include those on the perfect crystal, and the semilocal search for the defect's structures."]}}